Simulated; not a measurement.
{"film": "amorphous In–Ga–Zn oxide (In:Ga:Zn = 2:1:2)", "defect": "one added H", "method": "Plane-wave PAW DFT in VASP 6.6.1, with the potentials In_d, Ga_d_GW, Zn, O and H, at 450 eV, in a periodic amorphous cell of about 72 metal atoms, made self-consistent at the one k-point (¼, ¼, ¼). Each run begins with a rough one in PBEsol, which in a charged cell gives a BRMIX warning, as it starts from neutral atoms. Every run is a single point at a structure that r²SCAN relaxed in our DFT code, in a cell that a learned potential had quenched. A defect's structure is a minimum from a search about one site. It needn't be the lowest there, nor its charge the stable one. The cell has one defect for about 100 O, and a uniform background cancels any charge. Its O are matched to the perfect film's by the least movement, which also names any vacant site, and a distance from the defect is from the nearest of that site and its H. r²SCAN and LAK are meta-GGAs, and HSE06 is a screened hybrid. A quadrupole coupling, as NMR sees it, is C_Q = eQV_zz/h, where V_zz is the largest principal value in size of the electric field gradient at the nucleus, with the atoms at rest and no spin. η is that tensor's asymmetry, from 0 to 1, and near 1 the sign of C_Q means little. Q is 2.85783 for ²H, −25.58 for ¹⁷O, 772 for ¹¹⁵In, 107 for ⁷¹Ga and 122 for ⁶⁷Zn, in mb (Pyykkö, Mol. Phys. 116, 1328, 2018), the last good to 8%. The cores are frozen, so their polarisation is left out. The atoms described are any H, any hydroxyl's O, the nearest metal to any H on metal and, where electrons are trapped, the nearby metal or pair of metals whose spheres gain most s electrons in r²SCAN. Beside an H, those must also match the metals that hold the electrons in our DFT code. If that leaves no O or no metal, the most changed one is added, which is that within 4 Å whose 1s level the defect moves most, up or down. In, Ga and Zn count as bonded to O within 2.65, 2.35 and 2.5 Å, and to H within 2.45, 2.2 and 2.25, and H to O within 1.3.", "film's_making": "The film is modelled by 7 cubic, periodic and stoichiometric cells of 161 atoms, with no surface and no hydrogen of their own. A learned potential cooled each from a melt, at 10 K/ps from 1,900 to 700 K, at no pressure. 1 more of this film's cells was dropped for beginning to crystallise. r²SCAN relaxed the cells to zero pressure, though a cube keeps a shear stress of about 1 GPa, and aged them: it put a vacancy (neutral, and +2) or a proton at each O, or a hydride beside each metal atom, relaxed, undid that and relaxed again, and kept any form that was over 0.04 eV lower with no O–O or metal–metal bond. A wider search can still find lower ones. A sputtered or ALD film isn't made so, and its structure may differ.", "known_errors": "Against PySCF's r²SCAN with all electrons in 11 small molecules, the gradients at In, Ga and Zn were on average 10 to 12% too small with the usual potentials, and 2 to 4% with semicore ones, which free the next s and p shells. With either they were about 4% too small at O, and 3% too large at H. In four cells of amorphous InGaZnO₄, semicore potentials raised In's by 10%, Ga's by 9% and Zn's by 4%. No value here is corrected for that. In five defects' cells with the usual potentials, a cutoff of 600 eV or four k-points moved an element's in r²SCAN by under 1% on average. No larger cell was tried, and no second code has repeated a film.", "lab_check": "Against seven measured couplings of Zn, Ga and O in crystalline oxides and hydroxides, r²SCAN's median miss was 20%, which misses our bar of 15%, LAK's 20% and HSE06's 18%. r²SCAN's were 20 to 26% too small at three Ga, 43% at the one Zn, and up to 17% too large at three O. With semicore potentials, which we tried afterwards, its median miss was 18%. We found none at In or H, or in a film.", "series": "Quadrupole couplings: added H atoms in amorphous In–Ga–Zn oxide (In:Ga:Zn = 2:1:2)", "cell": {"name": "cell 1, site 73", "atoms_with_no_defect": "In28 Ga14 Zn28 O91", "side_Å": 12.74, "film's_density_g/cm³": 6.03}, "charge": "+1", "hydrogen_is": "a hydroxyl", "atoms_within_4_Å_of_the_defect_or_described_below,_by_their_numbers_in_this_cell,_xyz_in_Å": "H 161: 0.00 0.00 0.00; O 103: -0.38 0.32 0.86; O 121: 1.08 -0.82 -1.02; Ga 37: 1.24 0.66 1.82; Ga 30: 0.02 -2.36 -0.96; Zn 62: -1.50 -1.05 1.97; O 143: -1.38 -2.51 0.24; O 79: -1.34 -1.52 -2.13; O 85: 2.31 1.73 0.86; O 152: -0.25 1.55 -2.75; O 118: 1.92 -0.86 2.48; Ga 32: -2.75 -1.61 -0.69; In 17: 1.19 -0.11 -3.04; In 14: -1.31 2.42 2.01; O 132: 0.45 1.86 2.95; O 73: 1.33 -3.25 0.23; Zn 58: 3.09 1.47 -0.92; Zn 63: 1.22 -2.69 2.09; In 13: -2.37 1.04 -2.57; O 110: -3.33 -1.11 1.12; In 2: 2.85 -2.17 -0.88; In 18: -0.23 3.34 -1.58; O 150: -0.29 3.66 0.54; O 76: -2.12 0.57 3.05; O 84: -0.63 -2.66 2.76; O 151: -3.63 -0.14 -1.45", "about_this_form": ["The film doesn't go back once this defect is undone, so its changes include a lasting rearrangement."], "nuclei": [{"nucleus": "²H of atom 161", "is": "a hydroxyl's H", "neighbours_(and_how_many_O_each_metal_has)": "nearest O at 0.997 and 1.70 Å; its O has Ga at 1.91 Å (4 O), Zn at 2.08 Å (5 O), In at 2.57 Å (6 O)", "C_Q_MHz": {"r²SCAN": 0.204, "LAK": 0.203, "HSE06": 0.205}, "η": {"r²SCAN": 0.05, "LAK": 0.06, "HSE06": 0.05}}, {"nucleus": "¹⁷O of atom 103", "is": "a hydroxyl's O", "neighbours_(and_how_many_O_each_metal_has)": "Ga at 1.91 Å (4 O), Zn at 2.08 Å (5 O), In at 2.57 Å (6 O); H at 0.997 Å", "from_the_defect_Å": 1.0, "in_the_perfect_film": "Ga at 1.86 Å (4 O), Ga at 1.92 Å (5 O), Zn at 1.97 Å (4 O)", "moved_from_there_Å": 0.39, "in_the_perfect_film_in_r²SCAN": {"C_Q_MHz": -2.6, "η": 0.59}, "C_Q_MHz": {"r²SCAN": -4.39, "LAK": -4.57, "HSE06": -4.48}, "η": {"r²SCAN": 0.61, "LAK": 0.54, "HSE06": 0.63}}, {"nucleus": "⁷¹Ga of atom 30", "is": "the most changed metal within 4 Å", "neighbours": "O at 1.85, 1.87, 1.94, 1.98 and 1.98 Å; nearest metal Ga at 2.81 Å", "from_the_defect_Å": 2.54, "in_the_perfect_film": "O at 1.91, 1.92, 1.92, 1.96 and 1.99 Å; nearest metal In at 2.95 Å", "moved_from_there_Å": 1.08, "in_the_perfect_film_in_r²SCAN": {"C_Q_MHz": 10.2, "η": 0.54}, "C_Q_MHz": {"r²SCAN": -9.5, "LAK": -9.6, "HSE06": -9.7}, "η": {"r²SCAN": 0.74, "LAK": 0.69, "HSE06": 0.73}}], "other_atoms_within_4_Å": {"columns": "the atom (and its neighbours), its distance from the defect in Å, C_Q in MHz in the perfect film in r²SCAN, the same here in r²SCAN, LAK and HSE06, and η here in r²SCAN", "rows": ["O 121 (In2Ga, was In2GaZn) 1.70 1.66 -2.66 -2.58 -2.76 0.18", "Ga 37 (4 O) 2.29 17.5 20.5 20.7 21.2 0.69", "Zn 62 (5 O, was 4 O) 2.68 16.1 -14.0 -14.3 -14.6 0.64", "O 143 (InGa2Zn, was InGa2) 2.87 3.91 2.87 2.69 3.02 0.31", "O 79 (Ga3, was In2Ga2) 2.94 2.63 -2.32 -2.29 -2.35 0.38", "O 85 (GaZn3) 3.01 2.66 2.56 2.44 2.63 0.78", "O 152 (In4) 3.16 1.22 -1.17 -1.09 -1.23 0.86", "O 118 (Ga2Zn) 3.26 -4.83 4.34 -3.98 4.59 0.97", "Ga 32 (5 O) 3.26 26.5 25.4 25.5 26.0 0.74", "In 17 (6 O, was 7 O) 3.26 -197 132 130 139 0.95", "In 14 (6 O, was 5 O) 3.41 -259 -243 -241 -255 0.79", "O 132 (In2Ga) 3.51 5.33 4.98 4.60 5.27 0.20", "O 73 (InGaZn2, was InGaZn) 3.52 3.15 -2.35 -2.29 -2.41 0.41", "Zn 58 (5 O) 3.54 -25.5 -24.7 -25.2 -25.6 0.88", "Zn 63 (4 O) 3.61 -21.7 17.4 17.9 17.7 0.56", "In 13 (5 O, was 6 O) 3.65 -235 -179 -177 -191 0.60", "O 110 (In2GaZn) 3.68 -1.41 2.31 2.14 2.45 0.47", "In 2 (5 O) 3.69 277 234 -230 248 0.99", "In 18 (5 O) 3.70 -159 -184 -182 -196 0.69", "O 150 (In2Zn2) 3.71 -2.09 -1.73 -1.61 -1.90 0.36", "O 76 (In2Zn2) 3.76 -1.98 1.92 1.85 1.89 0.88", "O 84 (InZn3) 3.88 -2.20 -1.67 -1.71 -1.69 0.59", "O 151 (In2Ga) 3.91 4.06 4.22 3.92 4.43 0.80"]}, "run_times": ["r²SCAN ground state, with core levels and field gradients, in VASP, 2 runs (161 to 162 atoms): 555 to 586 s each on 16 vCPUs (AMD EPYC, Intel Xeon).", "LAK ground state, with core levels and field gradients, in VASP (162 atoms): 683 s on 16 vCPUs (AMD EPYC).", "HSE06 ground state, with core levels and field gradients, in VASP (162 atoms): 3,198 s on 16 vCPUs (AMD EPYC)."]}